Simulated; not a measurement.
{"formula": "YbFe4Sb12", "space_group": "Im-3", "property": "Mössbauer parameters", "of": {"nucleus": "121Sb"}, "method": {"name": "r²SCAN", "program": "dft", "known_error": "In our tests its isomer shifts missed 16 measured ones by 0.5 mm/s on average, and its quadrupole couplings missed 83 measured ones of various elements, three of them Sb's, by 10% in the median."}, "notes": ["The parameters are for atoms at rest. Velocities are for the γ ray of 37.13 keV. The coupling is eQVzz, for the ground level's tabulated quadrupole moment Q of −543 mb (Stone, IAEA, INDC(NDS)-0833, 2021).", "The hyperfine field rests on the calculated magnetic order, leaves out its orbital and dipolar parts, and isn't given as a value. At Sb in Pd₂MnSb it was 15% too large (Phys. Rev. C 13, OSTI 7362589).", "The isomer shift is against InSb, from the density at the nucleus by a straight line that is fitted to the measured shifts of 16 sites. In our tests that line put InSb itself at +0.47 mm/s, and not at zero. How well it ranks similar crystals hasn't been tested.", "Spin–orbit coupling is left out, which can move the gradients at and beside Yb and Sb. In our tests it moved some heavy elements' by next to nothing, and Bi's in Bi₂Se₃ by over half.", "The gradients are those of the magnetic state, whose order, uneven filling of the orbitals or slight distortion can give a site a gradient or an asymmetry that the structure's symmetry forbids.", "The remaining notes are on the crystal's structure and ground state.", "r²SCAN binds trivalent Yb too weakly, by about 0.6 eV for each Yb atom beyond its usual error, and divalent YbCl₂ by 0.4, in our tests against measurement. It also puts Yb's filled 4f levels too high, which narrows the gap of a compound of divalent Yb or closes it. r²SCAN puts the magnetic metals Cr, Fe and Co too low in energy beside many of their compounds, so one that has been made can seem unstable, most of all where that element is among its competing phases.", "r²SCAN can give a metal moments that are too large, or that the real one lacks, and can choose the wrong order."], "structure": {"cell": {"a": 9.186}, "sites": [["Yb", "2a", 0, 0, 0], ["Fe", "8c", 0.25, 0.25, 0.25], ["Sb", "24g", 0, 0.1596, 0.3354]], "relaxed_in": "r²SCAN", "starting_structure": "a calculated one from the Open Quantum Materials Database"}, "values": {"sites": {"Sb": {"isomer_shift_mm_per_s": -0.66, "quadrupole_coupling_mm_per_s": 7.79, "Vzz_1e21_V_per_m2": -17.8, "asymmetry": 0.41, "Vzz_axis": "along ⟨100⟩", "contact_hyperfine_field_T": null}}}, "ground_state": {"method": "r²SCAN", "program": "dft", "energy_above_hull_meV_per_atom": 53, "magnetic_order": "antiferromagnetic"}, "notes_on_the_results": {"notes": ["At Sb the calculation gives a contact hyperfine field of zero.", "By Löwdin's projections, Sb's valence shell holds 1.68 s and 3.34 p electrons, of which the p orbital along the axis of Vzz holds 1.21 electrons, and the two across it 1.07 each on average. These counts move charge from anions to cations, so they compare only between sites with like neighbours, and to about 0.03 electron. In our tests an imbalance of under 0.2 electron followed the gradient poorly. In a few test crystals an s electron was worth about −19 mm/s of shift, and a p electron +1.", "The remaining notes are on the crystal's structure and ground state.", "Spin–orbit coupling takes the ground state's density of states at the Fermi level from 0.33 to 0.48 per eV per atom."]}, "run_times": {"this_property": ["r²SCAN single point with electric field gradients, 2 runs (34 atoms, spin-polarised): 81 s (128 k-points) and 86 s (5×5×5 k-mesh) on 16 vCPUs (AMD EPYC).", "r²SCAN single point (34 atoms, 128 k-points, spin-polarised): 87 s on 16 vCPUs (AMD EPYC).", "Together these used 68 vCPU-minutes."]}}